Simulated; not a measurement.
{"material": "amorphous As₄₀In₉Se₅₁", "nominal_atomic_percent": {"As": 40.0, "In": 9.0, "Se": 51.0}, "how_its_cells_were_made": "A learned potential (a NEP) cooled 6 melts of about 100 atoms (starting temperature 1200 K) at 0.7 K/ps, under 0.3 GPa, and another, PET-MAD, annealed them. VASP, in r²SCAN+rVV10 without spin, then relaxed each glass's atoms and volume at 0 K. The melts were cooled under a load, which was chosen to bring six trial glasses near their measured densities. So fast a quench leaves more disorder than a real glass has, and the composition may really crystallise or unmix.", "cell": "Number 3 of 6. One cell's values scatter about the glass's.", "atoms_in_the_cell": {"As": 39, "In": 9, "Se": 50}, "structure": {"method": "A learned potential's quench, last relaxed in r²SCAN+rVV10 by our DFT code.", "cubic_cell_side_angstrom": 14.059, "positions_angstrom": {"As": [[3.38, 9.38, 12.02], [0.67, 3.54, 2.33], [12.63, 3.4, 10.04], [9.47, 13.15, 10.18], [2.75, 8.29, 7.16], [4.01, 9.58, 0.35], [11.68, 11.63, 13.19], [2.38, 13.87, 10.79], [13.22, 9.06, 7.81], [8.57, 10.85, 9.94], [13.27, 13.6, 13.03], [10.82, 9.8, 10.01], [9.54, 12.69, 12.62], [9.77, 13.48, 6.4], [1.71, 2.21, 0.53], [4.53, 8.91, 3.4], [10.69, 4.72, 4.34], [13.68, 5.52, 1.28], [1.71, 2.08, 5.7], [12.1, 3.39, 12.52], [9.54, 10.17, 4.4], [3.64, 10.84, 9.03], [4.84, 1.87, 13.36], [12.18, 7.66, 3.96], [10.24, 9.96, 1.95], [0.24, 8.73, 1.33], [7.99, 0.92, 0.75], [11.04, 12.27, 1.46], [1.87, 10.58, 1.15], [3.66, 7.28, 5.11], [5.86, 9.66, 11.63], [4.33, 6.39, 10.17], [1.38, 6.2, 7.65], [10.04, 8.74, 7.77], [9.84, 6.88, 3.48], [13.6, 11.91, 10.02], [5.58, 4.67, 11.5], [12.88, 0.66, 7.01], [6.05, 12.13, 5.92]], "In": [[7.7, 7.83, 0.56], [4.18, 4.07, 6.51], [6.8, 5.54, 4.33], [9.58, 6.0, 10.35], [14.03, 0.18, 3.06], [8.75, 2.4, 11.09], [7.41, 1.92, 4.61], [13.03, 7.42, 11.45], [4.59, 12.28, 2.62]], "Se": [[0.82, 9.17, 6.03], [3.02, 6.98, 12.1], [12.01, 6.11, 5.82], [9.23, 12.54, 4.22], [2.48, 10.93, 3.48], [4.88, 11.85, 0.13], [5.25, 13.92, 4.47], [8.18, 10.34, 0.81], [10.44, 8.18, 11.77], [5.88, 6.92, 2.35], [8.61, 10.69, 7.5], [0.66, 13.8, 5.62], [12.68, 0.04, 10.76], [5.52, 6.52, 6.49], [13.83, 2.88, 6.9], [11.2, 1.09, 5.38], [3.84, 11.78, 6.76], [9.77, 6.36, 1.16], [12.14, 5.71, 9.49], [3.66, 3.59, 0.5], [0.59, 8.79, 9.7], [5.29, 3.38, 4.1], [7.3, 4.3, 9.84], [3.46, 1.68, 7.31], [11.91, 9.9, 4.85], [13.79, 5.08, 12.87], [4.42, 12.6, 10.52], [8.69, 4.3, 5.64], [1.38, 12.5, 12.55], [0.15, 9.16, 13.05], [2.79, 4.83, 9.11], [4.46, 2.55, 11.09], [12.7, 2.28, 2.38], [6.97, 2.92, 13.83], [1.83, 4.95, 5.6], [9.94, 4.42, 12.56], [1.64, 6.76, 1.5], [2.42, 0.66, 2.26], [5.67, 9.53, 9.2], [7.81, 0.72, 6.89], [13.22, 11.94, 2.33], [6.76, 7.47, 12.18], [1.33, 12.93, 8.82], [8.38, 7.23, 8.44], [9.97, 0.9, 13.37], [9.09, 1.91, 2.61], [7.39, 0.26, 10.54], [10.63, 2.51, 9.15], [6.3, 10.45, 3.95], [12.54, 11.46, 7.86]]}}, "density": {"method": "The volume that VASP's r²SCAN+rVV10 gave after the learned potential's quench.", "known_error": "It was about 4% under the measured density in 32 chalcogenide glasses and films.", "g_per_cm3": 4.72}, "thermal_conductivity": {"method": "Calculated by the harmonic theory of Allen and Feldman, in r²SCAN+rVV10 without spin, by our plane-wave PAW DFT code. That relaxed the cell's atoms again at its volume, to 0.003 eV/Å, and found its force constants by perturbation theory, at 300 eV and Γ. They were interpolated to 4×4×4 wavevectors, with the long-ranged forces of the Born charges. A mode's diffusivity sums its couplings to the others by the heat flux, and we gave that sum's delta function a Gaussian's standard deviation of 0.4 meV, which is four spacings of the lower half of the modes. The modes have Bose–Einstein statistics, and the structure is frozen at every temperature. Anharmonicity, the long free paths of sound waves, any electrons' heat and a film's interfaces are left out.", "known_error": "It usually reads low, and it failed its check on changes. For about 35 chalcogenide glasses and films at room temperature, it gave a median of about 0.75 of the measured value, and 0.6 to 1.15 for eight in ten. Most bulk selenides read about 0.7, as did Ge₂Sb₂Te₅, the best-measured film, while one laboratory's films and two Te-rich glasses mostly read high. It followed the changes among bulk Ge–Ga–Se glasses, but among like tellurides it did worse than assuming none. Other temperatures are unchecked, and many such glasses soften or crystallise below 600 K.", "at_300_k_w_per_m_k": 0.16, "along_x_y_and_z_at_300_k_w_per_m_k": [0.162, 0.169, 0.15], "by_temperature_w_per_m_k": {"100 K": 0.144, "150 K": 0.153, "200 K": 0.157, "250 K": 0.159, "300 K": 0.16, "400 K": 0.161, "500 K": 0.162, "600 K": 0.162}}, "dielectric_response": {"method": "Perturbation theory in r²SCAN+rVV10 by our DFT code, on one shifted k-point, with the ions' part from the harmonic modes at Γ. One soft mode can dominate that part in a cell.", "known_error": "These weren't checked against measurements, and defect levels in a quenched cell's gap can inflate them. In 99 chalcogenide cells the electronic constant was a median 6% above that of a method in VASP, and the static one 9%.", "electronic_dielectric_constant": 9.05, "static_dielectric_constant": 20.2, "mean_born_charges_e": {"As": 1.21, "In": 3.08, "Se": -1.5}}, "run_times": ["r²SCAN+rVV10 relaxation, perturbation theory with a field and Allen–Feldman sums in our DFT code (98 atoms): 1,003 s on 16 vCPUs (AMD EPYC)."]}